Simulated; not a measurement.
{"formula": "NaClO4", "space_group": "Pnma", "property": "band gap", "method": {"name": "HSE06, without phonons or spin–orbit coupling, but for the values that name the coupling", "program": "dft"}, "notes": ["The remaining notes are on the crystal's structure and ground state.", "A real form can lie above another if it is made at high pressure or temperature. DFT can also misrank two forms, as r²SCAN puts rutile above anatase, and hcp Co above bcc."], "caution": "The crystal's structure or ground state is in some doubt; see the notes after the results.", "values": {"band_gap_eV": 7.69, "gap_type": "direct", "valence_top_at": "Γ", "conduction_bottom_at": "Γ", "least_direct_gap_eV": 7.69, "band_gap_with_spin_orbit_eV": 7.69}, "structure": {"cell": {"a": 7.759, "b": 5.467, "c": 7.193}, "sites": [["Na", "4c", 0.2064, 0.25, 0.2074], ["Cl", "4c", 0.0448, 0.25, 0.6765], ["O", "4c", 0.1945, 0.25, 0.5567], ["O", "4c", 0.3888, 0.25, 0.9319], ["O", "8d", 0.0486, 0.0329, 0.7931]], "relaxed_in": "r²SCAN", "starting_structure": "a calculated one from the Materials Project"}, "ground_state": {"method": "r²SCAN", "program": "dft", "energy_above_hull_meV_per_atom": 83, "band_gap_eV": 6.44, "magnetic_order": "none"}, "notes_on_the_results": {"notes": ["Spin–orbit coupling doesn't change the gap in r²SCAN on this structure, and so is taken not to change HSE06's.", "The remaining notes are on the crystal's structure and ground state.", "Another structure of this formula, a measured one (COD 8103733) in space group Cmcm, lies 17 meV per atom below the crystal."], "on_the_method": {"known_error": "In our tests on 19 crystals other than halides to which it gave over 6 eV, HSE06 missed the measured gap, mostly an edge of absorption, by 0.65 eV on average, and was usually too narrow."}}, "run_times": {"this_property": ["HSE06 single point (24 atoms, 16 k-points): 15 s on 16 vCPUs (AMD EPYC).", "r²SCAN+SOC single point with band energies (24 atoms, 36 k-points, with a search for the band edges over many further k-points): 15 s on 16 vCPUs (AMD EPYC).", "Together these used 8.0 vCPU-minutes.", "Of these, the runs added for a study of the band edges with spin–orbit coupling (methods run: r²SCAN+SOC) used 4.0 vCPU-minutes.", "A calculation may also rest on runs that weren't added for it."]}}